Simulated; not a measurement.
{"formula": "Ag2V4O11", "space_group": "C2/m", "property": "point defect", "of": {"defect": "C on O's site", "site": ["O", "4i", 0.3187, 0, 0.3584]}, "method": {"name": "r²SCAN supercell at one k-point, searched from several starting structures in PBEsol, relaxed in VASP, given its energies by single points in our DFT code, corrected for its size, and set against HSE06's band edges", "program": "VASP 6.6.1 for the supercells' structures, with our DFT code for their energies, our DFT code for the band edges and the permittivity, and pydefect 0.10.1 for the correction", "known_error": "Twenty-four acceptors' levels were 0.26 eV from measured ones on average, and mostly too deep; formation energies were 0.5 eV off for Schottky and Frenkel pairs, nearly all in halides, and a like calculation of neutral oxygen vacancies was 0.8 eV off. All those tests but the oxygen vacancies' had VASP's energies for the supercells, and not our DFT code's. The cells weren't relaxed again in our DFT code, which would usually change the energies only slightly. A capture's relaxation and emission peak are more sensitive to that."}, "notes": ["The remaining notes are on the crystal's structure and ground state.", "r²SCAN puts Cu's and Ag's filled d levels too high, so such a compound's gap is typically 0.8 to 1.5 eV too narrow, and can close."], "caution": "Some of these results are doubtful; see the notes after them.", "structure": {"cell": {"a": 15.271, "b": 3.542, "c": 9.449, "beta": 127.24}, "sites": [["Ag", "4i", 0.1172, 0, 0.7261], ["V", "4i", 0.1461, 0, 0.15], ["V", "4i", 0.3663, 0, 0.5776], ["O", "2a", 0, 0, 0], ["O", "4i", 0.1652, 0, 0.4092], ["O", "4i", 0.1782, 0, 0.0172], ["O", "4i", 0.3187, 0, 0.3584], ["O", "4i", 0.3465, 0, 0.7819], ["O", "4i", 0.5005, 0, 0.3119]], "relaxed_in": "r²SCAN", "starting_structure": "a measured one from the Crystallography Open Database"}, "values": {"host_band_gap_eV": 1.9, "stable_charges": [4, 3, 2], "further_charges_may_be_stable": true, "transition_levels": [{"charges": "+4/+3", "above_valence_band_eV": 1.26, "below_conduction_band_eV": 0.64}, {"charges": "+3/+2", "above_valence_band_eV": null, "below_conduction_band_eV": null}], "formation_energy_with_fermi_level_at_valence_band_top_eV": {"+4": -0.32, "+3": 0.94, "+2": null}, "formation_energy_with_fermi_level_in_mid_gap_eV": null, "growth_for_these_energies": {"chemical_potentials_from_elements_at_0_K_eV": {"C": -1.98, "O": -1.06}, "in_equilibrium_with": ["elemental Ag", "solid AgV₃O₈ from the Materials Project", "solid AgVO₃ from the Materials Project", "solid CO₂ from the Materials Project"]}, "unpaired_electrons": {"+4": 0, "+3": 1}}, "ground_state": {"method": "r²SCAN", "program": "our DFT code", "energy_above_hull_meV_per_atom": 4, "magnetic_order": "none"}, "notes_on_the_results": {"notes": ["Charges from +4 to −2 were calculated, in a supercell of 102 atoms whose images lie 10.1 Å apart. There, at one mean-value k-point, away from Γ, VASP relaxed a range of defect structures with PBEsol, and then, with r²SCAN, the best at each charge that the defect held. A relaxation stops, often at its first step in the second functional, once it is predicted to gain under 4 meV more in the first or 8 meV in the second, and that gain is counted. One that runs out of steps may have up to 50 meV left. The size correction (after Kumagai and Oba) uses a static permittivity of 10 to 51 by axis. Of three sites it is on the one that is lowest at a charge of −2, by 0.12 and 1.00 eV in PBEsol. Its other charges were started only there, and on another site its levels may differ. Of the six sites that O has, only three were calculated.", "Aligned by the mean electrostatic potential, HSE06's valence-band top lies 0.69 eV below r²SCAN's, and its conduction-band bottom 0.43 eV above r²SCAN's, whose gap is 0.78 eV with the supercell's settings. Unless it is said below, a deep level stays put while those edges move, so its depth changes by that edge's shift.", "The formation energies and levels are from single points in our DFT code with r²SCAN, at the same k-point, on the structures that VASP relaxed: the perfect cell's and the defect's at charges of +4, +3, +2, +1, 0, −1 and −2. The elements' energies are our DFT code's too, as the chemical potentials are. The structures, the spins, the orbitals that decide which states count, the band masses and the relaxation that follows a capture are VASP's. So are r²SCAN's own gap and band edges above, and the energy by which the perfect crystal traps a carrier, which therefore compares only roughly with the energies here. The further structures were compared by VASP's energies too.", "The level (+3/+2) isn't given: a further electron may well be held like the one before it, but this method can't show how deeply. It isn't known whether the defect can turn negative.", "At a charge of +3, with one unpaired electron and 66% of the atoms' spin on one V, it has 1 O at 1.19 Å, where O had 1 V at 1.73 Å (of which 1 V is now 3.34 Å away), and lies 1.1 Å off the site, and one O atom has moved 0.8 Å towards the defect's site. At a charge of +4, it has 1 O at 1.18 Å, where O had 1 V at 1.73 Å (of which 1 V is now 2.95 Å away), and lies 1.1 Å off the site, and one O atom has moved 1.0 Å towards the defect's site.", "By these energies the crystal can't form from O₂ at 1000 K and 1 bar (−1.10 eV for O), so, of the growths that its competing phases allow, the one that needs the least of that gas is taken, whether or not it is the best. These energies put the crystal 4 meV per atom above its competing phases of other formulas, which is within the functional's error, so it is taken as level with them, which narrows the chemical potentials' range or fixes them.", "These further numbers aren't settled. By r²SCAN's own states, at +4, +3, +2, +1, 0, −1 and −2, the metastable (+2/+1) lies 0.84 eV below the conduction-band bottom, the metastable (+1/0) lies 0.74 eV below the conduction-band bottom and (+3/+2) lies 2.78 eV inside the conduction band. A level so far inside a band says little of the defect, since one of its two states is then far from the lowest at its charge.", "Whether a charge more negative than +2 is stable isn't known, since that turns on an energy that this method can't give.", "These numbers aren't settled, and are only for information. With the Fermi level at the valence-band top, the formation energy came out at 2.59 eV or less at a charge of +2, 4.38 eV or less at +1, 6.25 eV or less at 0, 9.25 eV at −1 and 11.16 eV at −2. A bound isn't a run's energy, but that of the next charge with a weakly bound carrier added.", "With the Fermi level less than 0.08 eV above the valence-band top its energy is below zero, so it would form until it had pushed the Fermi level back.", "No charge more positive than +4 was calculated, though it may reach one, so a level may be missing, and the formation energy too high. Only the nearest neighbours are listed, so longer bonds may be left out.", "With two or more holes, this defect may have a lower structure than the search found, since the atoms around it can then bond or move in more ways than were tried. So the values that this is likeliest to change aren't given, and the others are for the structures that were found."]}, "run_times": {"this_property": ["Our DFT code, r²SCAN single point (17 atoms, 48 k-points): 9 s on 4 vCPUs (AMD EPYC).", "Our DFT code, HSE06 single point with band energies (17 atoms, 81 k-points, bands at 8 k-points): 3.9 min on 16 vCPUs (AMD EPYC).", "Our DFT code, r²SCAN single point with band energies (17 atoms, 108 k-points, bands at 4 k-points): 21 s on 4 vCPUs (AMD EPYC).", "Our DFT code, r²SCAN DFPT Γ-point phonons, permittivity and Born charges with their ground state (17 atoms, 120 k-points, further k-points of its own for the field's response): 73 s on 16 vCPUs (AMD EPYC).", "pydefect, finite-size charge corrections, 28 runs: 2 to 4 s each on 4 vCPUs (AMD EPYC), summing to 88 s.", "Our DFT code, r²SCAN single point, 8 runs (102 atoms, 1 k-point): from 55 s (charged cell) to 2.1 min (spin-polarised, charged cell) on 4 vCPUs (Intel Xeon), summing to 12 min.", "Its runs, timed or not, include those on the perfect crystal, and any on an element, but not those behind its hull of competing phases."]}}